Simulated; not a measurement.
{"formula": "LaCu2O4", "space_group": "I4_1/a", "property": "phonon spectrum", "method": {"name": "harmonic phonons by finite displacements in r²SCAN", "program": "The DFT code for the forces and phonopy 4.13 for the interpolation, with our own scripts for the force constants and sums", "known_error": "In our tests of r²SCAN on magnetic insulators, mostly with a U, the highest optical frequency at Γ, without any longitudinal shift, was typically 1% from the measured one and at worst 35% (17 crystals), and the entropy, which lacks the spins' part, up to 22% too low (4)."}, "notes": ["The force constants are from frozen waves at 6 distinct wavevectors, on a superlattice that is at least 11 Å across.", "Its magnetic state has less symmetry than its space group, as has any distortion that comes with it, which can split modes, and where it makes two kinds of one named point, the softer is listed.", "The LO–TO splitting is from Born charges and ε∞ found by perturbation theory with PBEsol+U, on the crystal as relaxed in PBEsol+U, with a U of 7 eV on Cu, so the longitudinal modes and the highest frequency are less sure than the rest.", "The optical frequencies at Γ are without the shift of the longitudinal modes.", "The sums over the modes are given whether or not the crystal survives to each temperature, and leave out anharmonicity, thermal expansion and the spins' part.", "An instability between the calculated wavevectors could be missed, as could a weak one to a uniform strain.", "The Debye temperature is that of a Debye spectrum with the same mean frequency, and can lie far from the usual one, which rests on the sound waves.", "The dispersion's lines are in the reciprocal axes of the conventional cell, and run from Γ up to the wave that doubles the primitive cell. A point with * is interpolated, which is least sure for the lowest branches, and can make a real mode imaginary. At ζ = 0 the longitudinal modes have their shift for that direction. The moments make some equivalent directions unlike. Each line is only one of those, and its indices don't say which.", "Wavevectors q are in the reciprocal axes of the conventional cell.", "The remaining notes are on the crystal's structure and ground state.", "r²SCAN can choose the wrong magnetic order, or give one to a crystal that really has none."], "caution": "The crystal's structure or ground state is in some doubt; see the notes after the results.", "structure": {"origin_choice": 2, "cell": {"a": 5.879, "c": 9.746}, "sites": [["La", "4a", 0, 0.25, 0.125], ["Cu", "8d", 0, 0, 0.5], ["O", "16f", 0.143, 0.0248, 0.3261]], "relaxed_in": "r²SCAN", "starting_structure": "a calculated one from the Alexandria database"}, "values": {"has_imaginary_modes": false, "highest_frequency_cm-1": 625, "optical_frequencies_at_gamma_cm-1": [133, 140, 146, 148, 151, 162, 166, 173, 175, 187, 190, 192, 248, 249, 265, 278, 288, 295, 310, 328, 354, 362, 384, 392, 419, 440, 446, 473, 477, 485, 497, 510, 511, 529, 565, 567, 580, 597, 620], "highest_longitudinal_frequency_at_gamma_cm-1": 621, "frequencies_at_zone_boundary_cm-1": {"q = (1/2, 0, 1/2)": [67, 87, 91, 102, 114, 139, 149, 154, 157, 166, 176, 180, 181, 196, 202, 210, 239, 255, 285, 290, 299, 326, 348, 348, 372, 380, 396, 413, 431, 458, 463, 465, 478, 503, 528, 536, 552, 566, 571, 572, 604, 625], "q = (0, 0, 1)": [82, 88, 106, 108, 130, 133, 139, 144, 154, 162, 167, 179, 183, 196, 201, 204, 226, 238, 288, 303, 313, 323, 342, 343, 370, 373, 394, 417, 439, 450, 462, 469, 474, 505, 529, 545, 549, 563, 565, 574, 612, 617], "q = (1/2, 1/2, 0)": [92, 92, 100, 100, 128, 128, 139, 139, 160, 160, 178, 178, 187, 187, 203, 203, 262, 262, 292, 292, 307, 307, 349, 349, 375, 375, 381, 381, 455, 455, 469, 469, 498, 498, 518, 518, 557, 557, 583, 583, 613, 613]}, "dispersion_cm-1": {"(ζ, 0, 0)": {"ζ = 0": [0, 0, 0, 133, 146, 147, 149, 151, 162, 166, 173, 181, 187, 190, 193, 249, 264, 271, 278, 288, 295, 310, 332, 362, 363, 384, 392, 419, 440, 447, 473, 477, 497, 503, 510, 511, 529, 567, 580, 597, 606, 620], "ζ = 1/2*": [67, 71, 102, 111, 126, 136, 143, 145, 157, 163, 168, 177, 185, 191, 202, 220, 238, 269, 275, 295, 306, 315, 339, 364, 369, 381, 399, 403, 441, 453, 462, 464, 489, 499, 525, 527, 538, 564, 579, 590, 610, 616], "ζ = 1": [82, 88, 106, 108, 130, 133, 139, 144, 154, 162, 167, 179, 183, 196, 201, 204, 226, 238, 288, 303, 313, 323, 342, 343, 370, 373, 394, 417, 439, 450, 462, 469, 474, 505, 529, 545, 549, 563, 565, 574, 612, 617]}, "(ζ, ζ, 0)": {"ζ = 0": [0, 0, 0, 133, 141, 146, 151, 158, 162, 166, 173, 181, 187, 190, 193, 249, 260, 273, 278, 288, 295, 310, 329, 362, 366, 384, 392, 419, 440, 459, 473, 477, 497, 499, 510, 511, 529, 567, 580, 590, 607, 620], "ζ = 1/4*": [56, 59, 104, 107, 123, 134, 141, 152, 159, 165, 181, 181, 185, 187, 198, 228, 256, 274, 274, 293, 307, 314, 330, 368, 376, 379, 386, 389, 455, 460, 474, 476, 486, 492, 516, 528, 535, 560, 573, 601, 607, 615], "ζ = 1/2": [92, 92, 100, 100, 128, 128, 139, 139, 160, 160, 178, 178, 187, 187, 203, 203, 262, 262, 292, 292, 307, 307, 349, 349, 375, 375, 381, 381, 455, 455, 469, 469, 498, 498, 518, 518, 557, 557, 583, 583, 613, 613]}, "(0, 0, ζ)": {"ζ = 0": [0, 0, 0, 140, 140, 146, 148, 151, 162, 166, 175, 177, 187, 192, 197, 248, 249, 265, 278, 288, 295, 314, 328, 354, 362, 392, 392, 423, 440, 446, 474, 477, 485, 506, 510, 511, 529, 565, 567, 597, 607, 621], "ζ = 1/2*": [47, 50, 112, 127, 131, 145, 147, 152, 160, 161, 171, 172, 175, 176, 194, 226, 236, 269, 283, 286, 298, 325, 335, 356, 365, 376, 389, 434, 438, 452, 463, 471, 478, 502, 508, 533, 534, 569, 582, 597, 598, 613], "ζ = 1": [82, 88, 106, 108, 130, 133, 139, 144, 154, 162, 167, 179, 183, 196, 201, 204, 226, 238, 288, 303, 313, 323, 342, 343, 370, 373, 394, 417, 439, 450, 462, 469, 474, 505, 529, 545, 549, 563, 565, 574, 612, 617]}}, "density_of_states": {"bin_width_cm-1": 40, "percent_of_modes": [0, 3, 6, 11, 14, 5, 5, 8, 5, 8, 4, 9, 6, 6, 7, 4]}, "mean_frequency_cm-1": 325, "mean_frequency_by_element_cm-1": {"La": 137, "Cu": 244, "O": 413}, "debye_temperature_of_the_mean_frequency_K": 624, "widest_gap_cm-1": 0, "zero_point_energy_meV_per_atom": 60.5, "vibrational_free_energy_meV_per_atom": {"50 K": 60, "100 K": 59, "200 K": 49, "298 K": 32, "600 K": -59, "1000 K": -236}, "vibrational_entropy_J_per_K_mol_atoms": {"50 K": 1.3, "100 K": 5.0, "200 K": 13.4, "298 K": 20.6, "600 K": 36.0, "1000 K": 48.3}, "isochoric_heat_capacity_J_per_K_mol_atoms": {"50 K": 3.0, "100 K": 8.4, "200 K": 16.0, "298 K": 19.9, "600 K": 23.4, "1000 K": 24.4}, "isochoric_specific_heat_at_298_K_J_per_g_K": 0.421, "mean_on_site_force_constant_N_per_m": {"La": 179, "Cu": 297, "O": 178}, "rms_displacement_along_one_axis_at_298_K_Å": {"La": 0.071, "Cu": 0.071, "O": 0.083}, "rms_displacement_along_one_axis_at_0_K_Å": {"La": 0.032, "Cu": 0.038, "O": 0.056}, "rms_displacement_by_axis_at_298_K_Å": {"La": {"c": 0.065, "perpendicular to c": 0.073}, "Cu": {"c": 0.06, "perpendicular to c": 0.075}, "O": {"c": 0.071, "perpendicular to c": 0.088}}}, "ground_state": {"method": "r²SCAN", "program": "dft", "energy_above_hull_meV_per_atom": 0, "magnetic_order": "antiferromagnetic"}, "notes_on_the_results": {"notes": ["The zone's boundary is listed only where a wave doubles the cell. The softest mode there has 67% of its kinetic energy on La, 17% on O and 16% on Cu, and moves the atoms mostly perpendicular to c.", "The spectrum has no gap wider than 6 cm⁻¹.", "The forces are those of its calculated antiferromagnetic order at 0 K.", "The remaining notes are on the crystal's structure and ground state.", "In its magnetic order, a distortion strains the crystal by up to 1.5% and shifts atoms by up to 0.05 Å, which is averaged out in the structure that is given.", "Without a U, the gap in r²SCAN of a compound with moments on an open d shell can be several times too narrow."]}, "run_times": {"this_property": ["r²SCAN single point, 114 runs (spin-polarised): from 41 s (14 atoms, 384 k-points) to 2.9 min (28 atoms, 192 k-points) on 16 vCPUs (AMD EPYC), summing to 3.1 h.", "PBEsol+U single point, 4 runs (14 atoms, spin-polarised): from 8 s (36 k-points, light settings) to 20 s (60 k-points) on 4 vCPUs (AMD EPYC), summing to 55 s.", "PBEsol+U single point, 2 runs (14 atoms, spin-polarised): 19 s (256 k-points) and 19 s (252 k-points) on 16 vCPUs (AMD EPYC).", "PBEsol+U search for the lowest filling of the orbitals, 2 runs (14 atoms, 16 k-points, spin-polarised, light settings): 8 to 17 s each on 4 vCPUs (AMD EPYC).", "PBEsol+U relaxation (14 atoms, 5×5×5 k-mesh, spin-polarised, 7 steps): 26 s on 16 vCPUs (AMD EPYC).", "PBEsol+U single point with band energies, 3 runs (14 atoms, 252 k-points, spin-polarised): from 20 s (bands at 30 k-points) to 35 s (bands at 423 k-points) on 16 vCPUs (AMD EPYC), summing to 78 s.", "PBEsol+U DFPT permittivity and Born charges with their ground state (14 atoms, 252 k-points, 640-point k-mesh for the field's response in a reduced basis, spin-polarised): 8.9 min on 32 vCPUs (AMD EPYC).", "phonopy, phonon spectrum and thermal properties from given force constants (14 atoms): 7 s on 4 vCPUs (AMD EPYC).", "phonopy, phonon density of states from given force constants (14 atoms): 4 s on 4 vCPUs (AMD EPYC).", "phonopy, phonon dispersion from given force constants (14 atoms): 2 s on 4 vCPUs (AMD EPYC).", "Together these used 56 vCPU-hours."]}}